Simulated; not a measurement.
{"step": "TiCpCl3* + AlI2* → TiCpCl2* + AlClI2*", "abbreviations": {"Cp": "cyclopentadienyl, C5H5"}, "face": "γ-TiAl(110)", "about": "Part of a network of reactions for the thermal atomic layer deposition of TiAl on itself. The slab was cut from the crystal at rev-vdW-DF2's lattice (a = 2.808, c = 4.064 Å), and is 8.4 Å thick, with its lowest 57% of atoms held and Al outermost. Its indices are those of the usual four-atom cell, whose a is √2 times that one. In rev-vdW-DF2 it had the lowest surface energy, by only 1 to 3%, of 8 endings of 5 low-index faces that aren't polar, each in its smallest cell, at chemical potentials midway between those of the film's equilibria with its two neighbouring solids. In rev-vdW-DF2's tests of this slab with Cl, CO and an adatom, a finer k-mesh than the energies' moved an energy of adsorption by up to 0.02 eV (1.3%), a wider cell (where the site was the same) by 0.02 eV (1.4%), and more held layers by 0.09 eV (6.0%), where the percentages are of those energies' mean size. The film is taken to be this form of the crystal, though it may grow in another, or be amorphous. The clean slab has no moment in rev-vdW-DF2, but r²SCAN+rVV10 has a magnetic state that is 5 meV an atom lower, which isn't used.", "method": "Plane-wave PAW DFT in our DFT code. rev-vdW-DF2 made the structures and vibrations, from starts that learned potentials proposed, and r²SCAN+rVV10, optB88-vdW and RPBE are single points on those structures. optB88-vdW is close kin to rev-vdW-DF2, so their agreement shows little, and RPBE has no dispersion, so it binds large fragments too weakly. A star marks what is adsorbed. Each fragment is alone in its cell on a clean face, where a film that grows is crowded and rough. Energies are electronic, with no zero-point energy unless they say so. The slab is Al64Ti48, with its lowest 64 atoms held, in a cell of 1.83 nm² by 27.5 Å, with a dipole correction. Its k-mesh is 2×2 shifted for structures and 2×2 shifted for energies, which are extrapolated from a Gaussian smearing of 0.2 eV. Each energy had a search for lower electronic states. rev-vdW-DF2's also tested for a magnet, and the other methods have spin only where it found one. Wavenumbers are with the slab held still, so by the reduced mass the stretch of a bond to one of its atoms is too low, by up to about half where that atom is much the lighter. Reactants and products are each at their lowest found, and apart, from runs that aren't among those timed here. For a metal complex that any cycle doses, a whole silane, H2, O2, O3 and N2O, that is only among the forms in which it lands from the gas. Atoms count as bonded within 1.22 times the sum of their covalent radii plus 0.1 Å, and hollows of different stacking aren't told apart.", "search": "The learned potential PET-MAD began 18 scans and 40 guesses with the bonds half made, and refined the lowest, which it also tried at 24 other places. Another learned potential climbed from 32 copies of the lowest tops. DFT tried 2 of the lowest paths, and a lower one may exist. Moves between sites and conformers are taken to be faster than the step. One calculator jumped between all these structures, which is the likely cause of any warning on its trajectory's energy.", "known_errors": ["Against 15 barriers of small molecules on Ru, Rh, Ir and NiAl, derived from measurements (three are those of functionals that match molecular beams, one of them RPBE), the mean absolute error was 0.41 eV (46% of the mean size) in rev-vdW-DF2, 0.50 (55%) in r²SCAN+rVV10, 0.35 (39%) in optB88-vdW and 0.16 (18%) in RPBE. On average rev-vdW-DF2 put the 7 from the gas 0.56 eV (77%) too low, the 5 splittings on the surface 0.29 eV (31%) too low and the 3 recombinations 0.28 eV (22%) too high. In rev-vdW-DF2, 29 differences between them of over 0.2 eV (0.87 on average) were 58% off, and 86% had the right sign. So rev-vdW-DF2 missed our pass mark (0.2 eV and 25%, with differences under 50% off and 85% right in sign). RPBE met it. Trends between faces are barely tested. No measured case had a halogen, a precursor or a large ligand, or was on Mo or a silicide.", "In all 26 whole reactions that were checked against tabulated enthalpies (of metal halides, carbonyls and RuO₄), all four methods put the way from the gaseous precursor to the film too far uphill, by a mean 1.6 to 1.9 eV a molecule (47% to 57% of the mean size). Their spread doesn't show this error, and how it's shared among the steps is unknown.", "A random 162 steps were searched again on PET-MAD alone, about three times as hard and from another seed. In rev-vdW-DF2 its top was over 0.1 eV lower (about 14% of a typical barrier) in 24, and that much higher in 11. Only 10 of the lower ones were converged saddles that lead to the products, and those were at most 0.5 eV lower.", "As a test of the program alone, VASP made r²SCAN+rVV10 single points on the same structures for 1099 steps of smaller fragments without spin. Its barriers differed from our DFT code's by a mean 0.004 eV (0.6% of their mean size), and by at most 0.03."], "outcome": "The top is a saddle that was converged on DFT's forces, with a negative curvature along its mode. DFT relaxations from its two sides gave the structures before and after it. Those could stop at 0.05 eV/Å, so either may be a shelf and no true minimum. It's the highest point of a path of several stages, not all of which DFT followed.", "top_above_the_reactants_eV": {"rev-vdW-DF2": 0.22, "r²SCAN+rVV10": 0.25, "optB88-vdW": 0.21, "RPBE": 0.48, "range": "0.27 eV, 93% of their mean size (0.04 eV without RPBE)"}, "reaction_energy_eV": {"rev-vdW-DF2": -0.95, "r²SCAN+rVV10": -1.03, "optB88-vdW": -0.84, "RPBE": -0.4, "range": "0.63 eV, 78% of their mean size (0.19 eV without RPBE)", "signs": "agree"}, "rates": {"about": "By transition-state theory, at kT/h over the highest in free energy of the top and the two sides, with no tunnelling, diffusion or count of equivalent paths. Where two fragments meet, a constant is per site, and is to be multiplied by both coverages. The adsorbate's atoms vibrate harmonically on a rigid slab, with imaginary modes and those under 50 cm⁻¹ raised to that, which understates the entropy of what is loosely bound.", "°C": [200, 300, 400], "forward": {"rev-vdW-DF2_zero_point_change_to_the_top_eV": -0.01, "rev-vdW-DF2_prefactor_over_the_top_at_300_°C_per_s": "2.1e+12", "log10_rate_constant_per_s": {"rev-vdW-DF2": [10.1, 10.5, 10.8], "r²SCAN+rVV10": [9.7, 10.2, 10.5], "optB88-vdW": [10.2, 10.6, 10.8], "RPBE": [7.3, 8.2, 8.8], "range": [2.9, 2.4, 2.0], "range_without_RPBE": [0.5, 0.4, 0.3]}}, "backward": {"rev-vdW-DF2_zero_point_change_to_the_top_eV": -0.01, "rev-vdW-DF2_prefactor_over_the_top_at_300_°C_per_s": "3.7e+13", "log10_rate_constant_per_s": {"rev-vdW-DF2": [1.2, 3.4, 5.0], "r²SCAN+rVV10": [0.1, 2.4, 4.1], "optB88-vdW": [2.5, 4.5, 5.9], "RPBE": [4.3, 6.0, 7.1], "range": [4.2, 3.6, 3.0], "range_without_RPBE": [2.4, 2.1, 1.8]}}}, "in_rev-vdW-DF2": {"apart": {"TiCpCl3*": "Cl to 1 Al (×2)", "AlI2*": "Al to 4 Al and 1 Ti; I to 1 Al (×2)", "AlClI2*": "Al to 4 Al and 1 Ti; Cl to 1 Al; I to 1 Al (×2)", "TiCpCl2*": "Ti to 4 Al and 1 Ti; Cl to 1 Al (×2)"}, "along_the_path": {"before": {"eV_against_the_top_on_the_structures_mesh": -0.43, "parting_Ti1–Cl13_Å": 2.51, "forming_Cl13–Al15_Å": 2.47, "bonded": "Cl to 1 Al (×3); Al to 4 Al and 1 Ti; I to 1 Al"}, "top": {"eV_against_the_top_on_the_structures_mesh": 0.0, "parting_Ti1–Cl13_Å": 4.08, "forming_Cl13–Al15_Å": 2.18, "bonded": "Cl to 1 Al (×2); Al to 4 Al and 1 Ti; I to 1 Al; I to 2 Al"}, "after": {"eV_against_the_top_on_the_structures_mesh": -0.06, "parting_Ti1–Cl13_Å": 5.31, "forming_Cl13–Al15_Å": 2.26, "bonded": "Cl to 1 Al (×3); Al to 4 Al and 1 Ti; I to 2 Al"}}, "at_the_top": {"bonds_to_the_slab_Å": {"Cl12–Al(s)": [2.48], "Cl14–Al(s)": [2.6], "Al15–Ti(s)": [2.59], "Al15–Al(s)": [2.75, 2.76, 3.02, 3.03], "I16–Al(s)": [2.88], "I17–Al(s)": [2.87, 3.09]}, "own_bonds_Å": {"Ti1–C2": 2.32, "Ti1–C4": 2.36, "C2–C4": 1.43, "Ti1–C6": 2.37, "C4–C6": 1.42, "Ti1–C8": 2.32, "C6–C8": 1.42, "Ti1–C10": 2.3, "C2–C10": 1.42, "C8–C10": 1.42, "Ti1–Cl12": 2.38, "Ti1–Cl14": 2.34, "Cl13–Al15": 2.18, "Ti1–I16": 2.79, "Al15–I17": 3.05}, "bader_charge_e": -1.68, "bader_charges_e": {"Ti1": 1.6, "C2": -0.16, "C4": -0.14, "C6": -0.12, "C8": -0.15, "C10": -0.14, "Cl12": -0.77, "Cl13": -0.83, "Cl14": -0.73, "Al15": 0.68, "I16": -0.61, "I17": -0.66}, "work_function_eV": {"clean": 4.27, "with_it": 4.05}, "d_band_centre_of_the_bonded_atoms_when_clean_eV": 1.13, "moment_of_the_cell_μB": 0.75, "largest_move_of_a_slab_atom_Å": 0.19, "wavenumbers_cm-1": "18i 16 26 31 40 44 46 57 64 68 78 84 91 102 112 116 126 155 157 165 209 242 265 325 329 387 458 593 594 790 795 814 823 829 883 900 1003 1010 1054 1057 1121 1251 1352 1362 1422 1427 3135 3137 3149 3152 3161", "structure_Å": "Ti1 0.00 0.00 3.78; C2 -0.59 0.68 5.92; H3 -1.34 1.46 6.04; C4 -0.84 -0.72 5.87; H5 -1.81 -1.20 5.95; C6 0.39 -1.38 5.67; H7 0.53 -2.45 5.54; C8 1.41 -0.40 5.58; H9 2.47 -0.59 5.38; C10 0.81 0.88 5.75; H11 1.32 1.84 5.71; Cl12 0.40 -1.95 2.49; Cl13 -1.90 3.55 3.11; Cl14 1.40 1.48 2.64; Al15 -2.83 2.74 1.32; I16 -2.67 -0.15 3.01; I17 -5.58 2.60 2.61; Al(s) -0.23 -1.61 0.11; Al(s) 2.03 1.61 0.12; Ti(s) -2.55 2.46 -1.24; Al(s) -4.95 1.54 0.02; Al(s) -2.37 5.09 -0.04; Al(s) -2.59 -0.03 0.13; Al(s) -0.18 3.37 -0.03; Al(s) -7.13 3.29 0.02"}}, "notes": ["TiCpCl3* is taken as it lands from the gas, with no full bond from its Ti to the slab. A form with one may be much lower, and may be the one in which it lands on another face.", "Whatever has over nine atoms other than H is in a wider cell than the rest. Each energy is taken against its own cell's clean slab.", "Past the top further bonds part, to give TiCpCl2I* + AlCl* + I*, so the path doesn't end at the equation's products, and any backward rate follows only from detailed balance."], "doubts": ["Some of these results are doubtful; see the notes after them."], "notes_on_the_results": {"doubts": ["TiCpCl3* has a moment, but r²SCAN+rVV10 would make the whole slab a magnet. So that method ran without spin, and its energy includes rev-vdW-DF2's change with spin, of -0.10 eV.", "TiCpCl3* has a moment in RPBE that differs from rev-vdW-DF2's by over 2 μB, so that energy may include the slab's own magnetism.", "TiCpCl2* has a moment, but r²SCAN+rVV10 would make the whole slab a magnet. So that method ran without spin, and its energy includes rev-vdW-DF2's change with spin, of -0.02 eV.", "TiCpCl2* has a moment in RPBE that differs from rev-vdW-DF2's by over 2 μB, so that energy may include the slab's own magnetism.", "The top has a moment, but r²SCAN+rVV10 would make the whole slab a magnet. So that method ran without spin, and its energy includes rev-vdW-DF2's change with spin, of -0.13 eV.", "The top has a moment in RPBE that differs from rev-vdW-DF2's by over 2 μB, so that energy may include the slab's own magnetism."]}, "run_times": ["a search for a fragment's poses with the learned potential PET-MAD (126 atoms): 911 s on 16 vCPUs (AMD EPYC).", "a search for a step's saddles with the learned potential PET-MAD (129 atoms): 3,032 s on 16 vCPUs (AMD EPYC).", "rev-vdW-DF2 search for a saddle and its ends in our DFT code, with the learned potential PET-MAD choosing the steps (129 atoms): 3,293 s on 16 vCPUs (AMD EPYC).", "rev-vdW-DF2 relaxation of a slab in our DFT code (112 atoms): 58 s on 16 vCPUs (AMD EPYC).", "rev-vdW-DF2 single point on a slab in our DFT code, with a search for lower electronic states, 4 runs (112 to 129 atoms): 32 to 1,086 s each on 16 vCPUs (AMD EPYC, Intel Xeon).", "r²SCAN+rVV10 single point on a slab in our DFT code, with a search for lower electronic states, 2 runs (112 to 129 atoms): 96 to 208 s each on 16 vCPUs (AMD EPYC, Intel Xeon).", "optB88-vdW single point on a slab in our DFT code, with a search for lower electronic states, 2 runs (112 to 129 atoms): 53 to 479 s each on 16 vCPUs (AMD EPYC).", "RPBE single point on a slab in our DFT code, with a search for lower electronic states, 2 runs (112 to 129 atoms): 35 to 1,175 s each on 16 vCPUs (AMD EPYC, Intel Xeon).", "searches for saddles and their ends with a learned potential, and not DFT (129 atoms): 42 s on one shared H100.", "rev-vdW-DF2 force constants of an adsorbate by finite differences in our DFT code, 3 runs (129 atoms): 1,539 to 3,755 s each on 16 vCPUs (AMD EPYC, Intel Xeon)."]}